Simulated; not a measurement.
{"formula": "WO3", "space_group": "Pm-3m", "property": "phonon spectrum", "method": {"name": "harmonic phonons by finite displacements in r²SCAN", "program": "Our DFT code for the forces and phonopy 4.13 for the interpolation, with our own scripts for the force constants and sums", "known_error": "In our tests of r²SCAN, 11 of 136 crystals with a measured structure had an imaginary mode, and in 7 crystals whose lowest mode was at 20i to 73i cm⁻¹, VASP's lay within 9 cm⁻¹ of it."}, "notes": ["The force constants are from frozen waves at 6 distinct wavevectors, on a superlattice that is at least 13 Å across.", "The LO–TO splitting is from Born charges and ε∞ found by perturbation theory in our DFT code with r²SCAN.", "The optical frequencies at Γ are without the shift of the longitudinal modes.", "The zone's boundary is listed only where a wave doubles the cell.", "The dispersion's lines are in the reciprocal axes of the conventional cell, and run from Γ up to the wave that doubles the primitive cell. A point with * is interpolated, which is least sure for the lowest branches, and can make a real mode imaginary. At ζ = 0 the longitudinal modes have their shift for that direction.", "A negative frequency is an imaginary one.", "The values leave out spin–orbit coupling.", "The remaining notes are on the crystal's structure and ground state.", "With spin–orbit coupling a gap in r²SCAN is usually too narrow, so it needn't be nearer the real one than the gap without."], "caution": "Some of these results are doubtful; see the notes after them.", "values": {"has_imaginary_modes": true, "most_imaginary_frequency_cm-1": -302, "most_imaginary_at": "Γ", "highest_frequency_cm-1": 1082, "optical_frequencies_at_gamma_cm-1": [-302, -302, -302, 236, 236, 236, 576, 576, 576], "highest_longitudinal_frequency_at_gamma_cm-1": 930, "frequencies_at_zone_boundary_cm-1": {"X": [-218, -218, 89, 89, 243, 266, 335, 335, 419, 534, 534, 995], "M": [-137, -55, 247, 247, 331, 331, 368, 368, 458, 463, 546, 1042], "R": [-62, -62, -62, 303, 303, 303, 421, 421, 452, 452, 452, 1082]}, "dispersion_cm-1": {"(ζ, 0, 0)": {"ζ = 0": [-302, -302, 0, 0, 0, 236, 236, 236, 397, 576, 576, 930], "ζ = 1/8*": [-282, -282, 43, 43, 97, 242, 248, 248, 402, 571, 571, 954], "ζ = 1/4*": [-240, -240, 77, 77, 173, 255, 276, 276, 411, 559, 559, 991], "ζ = 3/8*": [-219, -219, 90, 90, 224, 263, 314, 314, 417, 543, 543, 1000], "ζ = 1/2": [-218, -218, 89, 89, 243, 266, 335, 335, 419, 534, 534, 995]}, "(ζ, ζ, 0)": {"ζ = 0": [-302, -302, 0, 0, 0, 236, 236, 236, 397, 576, 576, 930], "ζ = 1/8*": [-262, -205, 63, 99, 113, 235, 257, 268, 406, 566, 587, 953], "ζ = 1/4": [-183, 146, 155, 180, 194, 254, 295, 323, 425, 537, 602, 997], "ζ = 3/8*": [-150, 93, 233, 235, 272, 322, 333, 359, 446, 494, 577, 1030], "ζ = 1/2": [-137, -55, 247, 247, 331, 331, 368, 368, 458, 463, 546, 1042]}, "(ζ, ζ, ζ)": {"ζ = 0": [-302, -302, 0, 0, 0, 236, 236, 236, 397, 576, 576, 930], "ζ = 1/8*": [-189, -189, 106, 106, 128, 226, 280, 280, 409, 582, 582, 955], "ζ = 1/4*": [141, 141, 171, 171, 182, 223, 372, 372, 431, 576, 576, 1021], "ζ = 3/8*": [88, 93, 93, 257, 257, 281, 433, 433, 447, 497, 497, 1072], "ζ = 1/2": [-62, -62, -62, 303, 303, 303, 421, 421, 452, 452, 452, 1082]}}, "density_of_states": {"bin_width_cm-1": 100, "percent_of_modes": [5, 18, 18, 14, 13, 15, 0, 0, 0, 2, 6], "percent_imaginary": 8.2}, "mean_frequency_cm-1": null, "zero_point_energy_meV_per_atom": null, "vibrational_entropy_J_per_K_mol_atoms": null, "isochoric_heat_capacity_J_per_K_mol_atoms": null}, "structure": {"cell": {"a": 3.796}, "sites": [["W", "1a", 0, 0, 0], ["O", "3d", 0.5, 0, 0]], "relaxed_in": "r²SCAN", "starting_structure": "a calculated one from the Materials Project"}, "ground_state": {"method": "r²SCAN", "program": "our DFT code", "energy_above_hull_meV_per_atom": 45, "magnetic_order": "none"}, "notes_on_the_results": {"notes": ["There are imaginary modes at 5 of the 6 wavevectors that were calculated. The lowest calculated mode is 302i cm⁻¹ at Γ. It has 79% of its kinetic energy on O and 21% on W. O moves furthest. So the crystal would distort at 0 K.", "The sums over the modes don't count as values, since they need every mode to be real. With every imaginary mode, which is 8.2% of all, taken as a real one of the same size, the sums over the zone give a mean frequency of 362 cm⁻¹, a zero-point energy of 67.3 meV per atom, and at 298 K an entropy of 20.4 and a heat capacity of 19.1 J/(K·mol of atoms). The lowest gap in the spectrum runs from 602 to 930 cm⁻¹.", "The remaining notes are on the crystal's structure and ground state.", "The crystal lies 45 meV per atom above another structure of this formula, a measured one (COD 2106293) in space group P-1.", "At its size, the gap in r²SCAN is typically 20 to 40% too narrow, by our tests, and can be under half the real one."]}, "run_times": {"this_property": ["Our DFT code, r²SCAN single point, 3 runs (4 atoms, 1,024 k-points): 5 to 15 s each on 4 vCPUs (AMD EPYC), summing to 35 s.", "Our DFT code, r²SCAN single point, 10 runs: from 8 s (8 atoms, 512 k-points) to 19 s (16 atoms, 256 k-points) on 16 vCPUs (AMD EPYC), summing to 2.1 min.", "Our DFT code, r²SCAN DFPT permittivity and Born charges with their ground state (4 atoms, 256 k-points, further k-points of its own for the field's response): 9 s on 4 vCPUs (AMD EPYC).", "phonopy, phonon spectrum and thermal properties from given force constants (4 atoms): 2 s on 4 vCPUs (AMD EPYC).", "phonopy, phonon density of states from given force constants (4 atoms): 2 s on 4 vCPUs (AMD EPYC).", "phonopy, phonon dispersion from given force constants (4 atoms): 2 s on 4 vCPUs (AMD EPYC).", "Together these used 38 vCPU-minutes."]}}